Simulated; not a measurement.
{"formula": "GaSe", "space_group": "P6_3mc", "property": "phonon spectrum", "method": {"name": "harmonic phonons by finite displacements in r²SCAN+rVV10", "program": "The DFT code for the forces and phonopy 4.13 for the interpolation, with our own scripts for the force constants and sums", "known_error": "In our tests of r²SCAN on insulators without moments, the highest optical frequency at Γ, without any longitudinal shift, was typically 1.3% from the measured one (91 crystals) and the entropy at 298 K 1.2% (62), with nine in ten within about 6 and 4%, but one soft polar mode was 30% too low."}, "notes": ["The force constants are from frozen waves at 4 distinct wavevectors, on a superlattice that is at least 7 Å across.", "The LO–TO splitting is from Born charges and ε∞ found by perturbation theory with r²SCAN.", "The sums over the modes are given whether or not the crystal survives to each temperature, and leave out anharmonicity and thermal expansion.", "An instability between the calculated wavevectors could be missed, as could a weak one to a uniform strain.", "The Debye temperature is that of a Debye spectrum with the same mean frequency, and can lie far from the usual one, which rests on the sound waves.", "The dispersion's lines are in the reciprocal axes of the conventional cell, and run from Γ up to the wave that doubles the primitive cell. A point with * is interpolated, which is least sure for the lowest branches, and can make a real mode imaginary. At ζ = 0 the longitudinal modes have their shift for that direction. On a superlattice under 10 Å across, a low mode with * can be off by half or more, as one was in our test of HfVGe.", "The remaining notes are on the crystal's structure and ground state.", "The gap in r²SCAN+rVV10 is typically 20 to 30% too narrow, by our tests."], "caution": "Some of these results are doubtful; see the notes after them.", "structure": {"cell": {"a": 3.755, "c": 32.187}, "sites": [["Ga", "2a", 0, 0, 0], ["Ga", "2a", 0, 0, 0.0755], ["Ga", "2b", "1/3", "2/3", 0.2496], ["Ga", "2b", "1/3", "2/3", 0.3252], ["Se", "2a", 0, 0, 0.2137], ["Se", "2a", 0, 0, 0.3611], ["Se", "2b", "1/3", "2/3", 0.464], ["Se", "2b", "1/3", "2/3", 0.6115]], "relaxed_in": "r²SCAN+rVV10", "starting_structure": "a measured one from the Crystallography Open Database"}, "values": {"has_imaginary_modes": null, "highest_frequency_cm-1": 310, "optical_frequencies_at_gamma_cm-1": [13, 13, 13, 13, 18, 18, 24, 25, 35, 57, 57, 58, 58, 58, 58, 59, 59, 129, 132, 132, 135, 208, 208, 208, 208, 208, 208, 208, 208, 213, 213, 213, 213, 214, 214, 214, 214, 239, 247, 247, 247, 310, 310, 310, 310], "frequencies_at_zone_boundary_cm-1": {"A": [7, 7, 7, 7, 13, 13, 17, 17, 17, 17, 32, 32, 58, 58, 58, 58, 59, 59, 59, 59, 130, 130, 134, 134, 208, 208, 208, 208, 208, 208, 208, 208, 213, 213, 213, 213, 214, 214, 214, 214, 247, 247, 247, 247, 310, 310, 310, 310], "M": [66, 66, 67, 68, 72, 73, 74, 75, 75, 75, 77, 77, 92, 93, 93, 94, 125, 127, 127, 128, 166, 167, 168, 168, 203, 204, 204, 205, 210, 210, 211, 211, 217, 217, 217, 217, 234, 235, 235, 236, 237, 238, 239, 240, 300, 300, 301, 301], "L": [66, 66, 68, 68, 73, 73, 74, 74, 76, 76, 77, 77, 93, 93, 93, 93, 126, 126, 128, 128, 166, 166, 168, 168, 203, 203, 205, 205, 210, 210, 211, 211, 217, 217, 217, 217, 234, 234, 236, 236, 238, 238, 240, 240, 300, 300, 301, 301]}, "dispersion_cm-1": {"(ζ, 0, 0)": {"ζ = 0": [0, 0, 0, 13, 13, 13, 13, 18, 18, 24, 25, 35, 57, 57, 58, 58, 58, 58, 59, 59, 129, 132, 132, 135, 208, 208, 208, 208, 208, 208, 208, 208, 213, 213, 213, 214, 214, 214, 214, 239, 247, 247, 247, 252, 309, 309, 310, 310], "ζ = 1/4*": [42, 46, 46, 46, 48, 48, 50, 50, 76, 77, 77, 78, 79, 81, 82, 84, 113, 115, 115, 118, 136, 137, 137, 138, 206, 206, 206, 207, 211, 212, 212, 213, 219, 219, 220, 220, 230, 232, 232, 236, 237, 243, 243, 246, 303, 303, 303, 304], "ζ = 1/2": [66, 66, 67, 68, 72, 73, 74, 75, 75, 75, 77, 77, 92, 93, 93, 94, 125, 127, 127, 128, 166, 167, 168, 168, 203, 204, 204, 205, 210, 210, 211, 211, 217, 217, 217, 217, 234, 235, 235, 236, 237, 238, 239, 240, 300, 300, 301, 301]}, "(ζ, ζ, 0)": {"ζ = 0": [0, 0, 0, 13, 13, 13, 13, 18, 18, 24, 25, 35, 57, 57, 58, 58, 58, 58, 59, 59, 129, 132, 132, 135, 208, 208, 208, 208, 208, 208, 208, 208, 213, 213, 213, 214, 214, 214, 214, 239, 247, 247, 247, 252, 309, 309, 310, 310], "ζ = 1/3*": [41, 41, 41, 41, 66, 66, 66, 66, 107, 107, 107, 107, 115, 115, 116, 116, 144, 144, 144, 144, 152, 152, 152, 152, 212, 212, 213, 213, 218, 218, 219, 219, 220, 220, 220, 220, 226, 226, 227, 227, 227, 227, 227, 227, 297, 297, 297, 297], "ζ = 1/2": [66, 66, 67, 68, 72, 73, 74, 75, 75, 75, 77, 77, 92, 93, 93, 94, 125, 127, 127, 128, 166, 167, 168, 168, 203, 204, 204, 205, 210, 210, 211, 211, 217, 217, 217, 217, 234, 235, 235, 236, 237, 238, 239, 240, 300, 300, 301, 301]}, "(0, 0, ζ)": {"ζ = 0": [0, 0, 0, 13, 13, 13, 13, 18, 18, 24, 25, 35, 57, 57, 58, 58, 58, 58, 59, 59, 129, 132, 132, 135, 208, 208, 208, 208, 208, 208, 208, 208, 213, 213, 213, 213, 214, 214, 214, 214, 247, 247, 247, 247, 309, 309, 310, 310], "ζ = 1/4*": [3, 3, 7, 10, 10, 15, 15, 18, 18, 19, 29, 35, 57, 57, 58, 58, 59, 59, 59, 59, 129, 131, 133, 135, 208, 208, 208, 208, 208, 208, 208, 208, 213, 213, 213, 213, 214, 214, 214, 214, 247, 247, 247, 247, 309, 309, 310, 310], "ζ = 1/2": [7, 7, 7, 7, 13, 13, 17, 17, 17, 17, 32, 32, 58, 58, 58, 58, 59, 59, 59, 59, 130, 130, 134, 134, 208, 208, 208, 208, 208, 208, 208, 208, 213, 213, 213, 213, 214, 214, 214, 214, 247, 247, 247, 247, 310, 310, 310, 310]}}, "density_of_states": {"bin_width_cm-1": 20, "percent_of_modes": [0, 2, 8, 12, 8, 5, 8, 5, 1, 0, 22, 17, 2, 0, 3, 5]}, "mean_frequency_cm-1": 163, "mean_frequency_by_element_cm-1": {"Ga": 174, "Se": 153}, "debye_temperature_of_the_mean_frequency_K": 313, "widest_gap_cm-1": 45, "branch_groups": [{"branches": 24, "range_cm-1": [0, 168], "kinetic_energy_percent": {"Se": 57, "Ga": 43}}, {"branches": 20, "range_cm-1": [203, 252], "kinetic_energy_percent": {"Ga": 51, "Se": 49}}, {"branches": 4, "range_cm-1": [297, 310], "kinetic_energy_percent": {"Ga": 84, "Se": 16}}], "zero_point_energy_meV_per_atom": 30.4, "vibrational_free_energy_meV_per_atom": {"50 K": 30, "100 K": 25, "200 K": 4, "298 K": -28, "600 K": -168, "1000 K": -414}, "vibrational_entropy_J_per_K_mol_atoms": {"50 K": 4.9, "100 K": 13.1, "200 K": 26.4, "298 K": 35.5, "600 K": 52.4, "1000 K": 65.0}, "isochoric_heat_capacity_J_per_K_mol_atoms": {"50 K": 8.1, "100 K": 15.9, "200 K": 21.8, "298 K": 23.4, "600 K": 24.6, "1000 K": 24.8}, "isochoric_specific_heat_at_298_K_J_per_g_K": 0.315, "mean_on_site_force_constant_N_per_m": {"Ga": 154, "Se": 132}, "rms_displacement_along_one_axis_at_298_K_Å": null, "rms_displacement_along_one_axis_at_0_K_Å": null, "rms_displacement_by_axis_at_298_K_Å": null}, "measured": ["Measured on GaSe (hexagonal, P63/mmc): Debye temperature 190 K (0 K).", "Measured on GaSe (hexagonal, P63/mmc): Debye temperature 190 K (at 0 K).", "Measured on GaSe (phase not stated): heat capacity 48.6 J/(mol K) (single crystal, 298.15 K, calorimetry).", "Measured on GaSe (phase not stated): heat capacity 11.594 cal/(mol K) (298 K).", "Measured on GaSe (phase not stated): heat capacity 24.255 J/(K·mol of atoms) (298 K).", "Measured on GaSe (ε, P-6m2): highest zone-centre phonon 307.8 cm⁻¹ (single crystal, 298 K, A1', highest Raman-active mode, Raman scattering).", "Measured on GaSe (ε, P-6m2): highest zone-centre phonon 308 cm⁻¹ (298 K, A1' mode, Raman).", "Measured on GaSe (phase not stated): standard entropy 16.8 cal/(mol K), or 35.1 J/(K·mol of atoms) (298 K).", "Measured on GaSe (phase not stated): standard entropy 16.8 cal/(mol K) (298 K)."], "ground_state": {"method": "r²SCAN+rVV10", "program": "dft", "energy_above_hull_meV_per_atom": 0, "magnetic_order": "none"}, "notes_on_the_results": {"notes": ["The mode of 7 cm⁻¹ at A is within the calculation's noise of zero, and so might be imaginary.", "The optical frequencies at Γ are without the shift of the longitudinal modes, which takes none above the highest.", "The zone's boundary is listed only where a wave doubles the cell. The softest mode there has 53% of its kinetic energy on Se and 47% on Ga, and moves the atoms mostly perpendicular to c.", "A mode at Γ or on the zone's boundary is too soft, beside the calculation's noise, to be sure of its frequency or that it's real, so the displacements are unsettled and may be far off, and the sums at 50 to 200 K are less sure than the rest."]}, "run_times": {"this_property": ["r²SCAN+rVV10 single point (16 atoms, 128 k-points): 1.9 min on 4 vCPUs (AMD EPYC).", "r²SCAN+rVV10 single point, 56 runs: from 58 s (16 atoms, 128 k-points) to 4.5 min (32 atoms, 64 k-points) on 16 vCPUs, summing to 2.0 h.", "r²SCAN DFPT permittivity and Born charges with their ground state (16 atoms, 64 k-points, 512-point k-mesh for the field's response in a reduced basis): 3.5 min on 16 vCPUs (AMD EPYC).", "phonopy, phonon spectrum and thermal properties from given force constants (16 atoms): 5 s on 4 vCPUs (Intel Xeon).", "phonopy, phonon density of states from given force constants (16 atoms): 3 s on 4 vCPUs (Intel Xeon).", "phonopy, phonon dispersion from given force constants (16 atoms): 3 s on 4 vCPUs (Intel Xeon).", "Together these used 32 vCPU-hours."]}}